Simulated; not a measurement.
{"formula": "In2TiO5", "space_group": "Pnma", "property": "point defect", "of": {"defect": "Mg on In's site", "site": ["In", "4c", 0.1725, 0.25, 0.7395]}, "method": {"name": "DD-RSH-CAM supercell at one k-point, with the atoms held where r²SCAN left them after a search in PBEsol, and corrected for its size", "program": "VASP 6.6.1, with our DFT code for the band gap and the permittivities, and pydefect 0.10.1 for the correction", "known_error": "Four deep acceptors' levels were 0.4 to 1.2 eV deeper than measured."}, "notes": ["VASP then ran DD-RSH-CAM on four of the defect's structures and on the perfect cell, with the atoms held. Those are the states that were stable in r²SCAN or might become so, and the hybrid hasn't tested any other charge. The valence-band top is the perfect cell's highest level, moved by r²SCAN's step from its k-point to the true top, and the gap of 4.5 eV is DD-RSH-CAM's by our DFT code. DD-RSH-CAM's share of exact exchange falls from 100% at short range to 20% at long range, which is the inverse of the crystal's electronic permittivity, and is half way between at 0.3 Å. Where a band edge is made of d levels whose shell isn't full, DD-RSH-CAM's gap can be far too wide: by 1 to 3 eV in the monoxides from MnO to NiO (Liu et al., 2020, J. Phys.: Condens. Matter 32, 015502). In our tests it is 0.7 eV too wide in TiO₂, whose shell is empty, and in LiCoO₂, whose cobalt has no moment, it is 6.5 eV where HSE06 gives 4.2.", "Only the nearest neighbours are listed, so longer bonds may be left out.", "The remaining notes are on the crystal's structure and ground state.", "The gap in r²SCAN is typically 20 to 30% too narrow, by our tests."], "caution": "Some of these results are doubtful; see the notes after them.", "values": {"host_band_gap_eV": 4.51, "stable_charges": null, "transition_levels": [{"charges": "+2/0", "above_valence_band_eV": null, "below_conduction_band_eV": null}, {"charges": "0/-1", "above_valence_band_eV": 1.84, "below_conduction_band_eV": 2.67}]}, "structure": {"cell": {"a": 7.277, "b": 3.5, "c": 14.955}, "sites": [["In", "4c", 0.0999, 0.25, 0.0835], ["In", "4c", 0.1725, 0.25, 0.7395], ["Ti", "4c", 0.1088, 0.25, 0.4222], ["O", "4c", 0.2411, 0.25, 0.3195], ["O", "4c", 0.3464, 0.25, 0.4957], ["O", "4c", 0.3714, 0.25, 0.1487], ["O", "4c", 0.4264, 0.25, 0.9545], ["O", "4c", 0.4391, 0.25, 0.6756]], "relaxed_in": "r²SCAN", "starting_structure": "a calculated one from the Materials Project"}, "ground_state": {"method": "r²SCAN", "program": "our DFT code", "energy_above_hull_meV_per_atom": 0, "magnetic_order": "none"}, "notes_on_the_results": {"notes": ["Charges from +3 to −1 were calculated, in a supercell of 128 atoms whose images lie 10.1 Å apart. There, at one mean-value k-point, away from Γ, VASP relaxed 14 defect structures with PBEsol, and then, with r²SCAN, the best at each charge that the defect held. A relaxation stops, often at its first step in the second functional, once it is predicted to gain under 4 meV more in the first or 8 meV in the second, and that gain is counted. One that runs out of steps may have up to 50 meV left. The size correction (after Kumagai and Oba) uses a static permittivity of 18 to 28 by axis. Of two sites it is on the one that is lowest at a charge of −1, by 0.19 eV in PBEsol. Its other charges were started only there, and on another site its levels may differ.", "At a charge of +1 it was run only without spin, between two states that have spin. So a lower state there may have been missed, and the level that skips it isn't settled.", "As the Fermi level rises through the gap, the defect's charge seems to go from +2 to 0, then −1. (+2/0) isn't settled, and came out 1.78 eV above the valence-band top and 2.73 eV below the conduction-band bottom. It takes more than one electron at once, but there the charge +1 lies 0.07 eV higher, so near that a negative U isn't shown. (0/−1) lies 1.84 eV above the valence-band top and 2.67 eV below the conduction-band bottom.", "Counting from the valence-band top, the study from r²SCAN's energies, in HSE06's gap of 3.7 eV, has (+2/−1) at 0.93 eV. That puts (+2/−1) 2.76 eV below HSE06's conduction-band bottom.", "At a charge of −1, it has 6 O at 2.07 to 2.27 Å, where In had 6 O at 2.12 to 2.24 Å. At a charge of 0, with one unpaired electron and 73% of the atoms' spin on one O, it has 6 O at 2.08 to 2.28 Å, where In had 6 O at 2.12 to 2.24 Å. At a charge of +2, with one unpaired electron and 93% of the atoms' spin on two O, it has 6 O at 1.96 to 2.22 Å, where In had 6 O at 2.12 to 2.24 Å, and lies 0.4 Å off the site, and one O atom has moved 1.2 Å off its site.", "At a charge of +2, DD-RSH-CAM leaves a force of 1.5 eV/Å, net of any in the perfect cell, on an atom, so that state might gain up to some tenths of an eV by relaxing."]}, "run_times": {"this_property": ["Our DFT code, r²SCAN DFPT permittivity and Born charges with their ground state (32 atoms, 42 k-points, further k-points of its own for the field's response): 39 s on 16 vCPUs (AMD EPYC).", "Our DFT code, RPA@r²SCAN dielectric matrix at one q-point with its ground state (32 atoms, 4 k-points, 1,589 empty bands, 150 eV screening cutoff): 84 s on 16 vCPUs (AMD EPYC).", "Our DFT code, DD-RSH-CAM single point (32 atoms, 30 k-points): 3.2 min on 16 vCPUs (AMD EPYC).", "Our DFT code, DD-RSH-CAM's screened stand-in single point with band energies (32 atoms, 30 k-points, bands at 3 k-points): 5.2 min on 16 vCPUs (AMD EPYC).", "Our DFT code, r²SCAN single point (32 atoms, 30 k-points): 18 s on 4 vCPUs (AMD EPYC).", "Our DFT code, HSE06 single point with band energies (32 atoms, 30 k-points, bands at 3 k-points): 3.9 min on 16 vCPUs (AMD EPYC).", "Our DFT code, r²SCAN single point with band energies (32 atoms, 64 k-points, bands at 4 k-points): 13 s on 16 vCPUs (AMD EPYC).", "Our DFT code, r²SCAN DFPT Γ-point phonons, permittivity and Born charges with their ground state (32 atoms, 42 k-points, further k-points of its own for the field's response): 1.8 min on 16 vCPUs (AMD EPYC).", "pydefect, finite-size charge corrections, 27 runs: 2 to 5 s each on 4 vCPUs, summing to 63 s.", "Its runs, timed or not, include those on the perfect crystal, and the semilocal search for the defect's structures."]}}